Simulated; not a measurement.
{"formula": "Ho6Ni2Ga", "space_group": "Immm", "property": "Bader charges", "method": {"name": "r²SCAN, with Bader's analysis of the density", "program": "our DFT code", "known_error": "In our tests on ten compounds of lanthanides with 4f in the core, our DFT code's charge on the lanthanide was 0.03 to 0.08 e higher than VASP's, and no other element's differed by more."}, "notes": ["Sites are numbered by element in the order of the structure's list, and are given only where an element's atoms differ by 0.05 e or more.", "A Bader charge is not an oxidation state: in a salt it's usually smaller, and in an alloy it also counts how the atoms share the space.", "Our own script averages the atoms' charges, and gives any maximum of the density on a bond between two like atoms of a non-metal or metalloid to those atoms.", "Electrons between the atoms, as in an electride, count as an atom's unless the density has a maximum there.", "The remaining notes are on the crystal's structure and ground state.", "Ho is calculated as trivalent, with its 4f electrons held in the core, so their moment and levels are left out. Its PAW file is pslibrary's, regenerated with an added f projector that was set by agreement with VASP."], "structure": {"cell": {"a": 9.179, "b": 9.516, "c": 9.795}, "sites": [["Ho", "8l", 0, 0.3035, 0.2345], ["Ho", "8m", 0.1935, 0, 0.1726], ["Ho", "8n", 0.2851, 0.3206, 0], ["Ni", "4g", 0, 0.1504, 0], ["Ni", "4i", 0, 0, 0.3778], ["Ga", "2b", 0, 0.5, 0.5], ["Ga", "2d", 0.5, 0, 0.5]], "relaxed_in": "r²SCAN", "starting_structure": "a calculated one from the Materials Project"}, "values": {"mean_charges_e": {"Ho": 0.96, "Ni": -1.83, "Ga": -2.09}, "charges_of_unlike_sites_e": {"Ho1": 0.75, "Ho2": 1.05, "Ho3": 1.08, "Ga1": -2.23, "Ga2": -1.96}, "mean_basin_volumes_Å3": {"Ho": 21.9, "Ni": 23.9, "Ga": 34.8}}, "ground_state": {"method": "r²SCAN", "program": "our DFT code", "energy_above_hull_meV_per_atom": 2, "magnetic_order_without_4f_moments": "none"}, "run_times": {"this_property": ["Our DFT code, r²SCAN single point with Bader charges (18 atoms, 6×6×6 k-mesh): 38 s on 16 vCPUs (AMD EPYC)."]}}